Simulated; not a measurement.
{"title": "HCl breaking its H–Cl bond, on bare W(110)", "sort": "an etchant's dissociation", "process": "chemical etching, by neutral molecules or atoms in a vacuum, with no ions, light or solvent", "equation": "the surface + HCl(g) → Cl (on 3 W) + H (on 3 W)", "notation": "A star marks an atom that is bound to the rest of the solid, a dot a dangling bond, and (g) one molecule or atom in the gas.", "surface": "bare W(110).", "molecules": ["HCl, hydrogen chloride"], "series": [{"series": "A molecule breaks one of its bonds on a bare surface (the surface: bare W(110))", "what_changes": "the etchant", "here": "HCl"}, {"series": "A molecule breaks one of its bonds on a bare surface (the etchant: HCl)", "what_changes": "the surface and its site", "here": "bare W(110)"}], "method": {"slab": "The slab was cut from the bulk crystal, with 4 atomic layers. The lowest 2 are held at the bulk's places. For this record DFT relaxed all but the 32 held atoms of the slab's 64 (W₆₄), in a periodic cell of 10.95 by 10.95 Å at 109° (1.13 nm²) that is 22.5 Å high.", "dft": "Plane-wave PAW DFT, with a cutoff of 510 eV (around which the plane waves fade out), a 3×3 mesh of k-points centred on Γ, Gaussian smearing of 0.2 eV and a dipole correction. Each gas is one molecule in a box, at the same cutoff. Structures were converged on r²SCAN+rVV10's own forces, to 0.03 eV/Å unless a doubt says otherwise, by our optimiser, in which a learned potential only chooses the next point. Each energy is then a single point with a search for lower electronic states, magnetic ones included. The values in rev-vdW-DF2 and RPBE are such single points on r²SCAN+rVV10's structures, and not those methods' own minima or saddles. RPBE has no dispersion term, so can put a state that dispersion binds, as it does a large adsorbed molecule, far too high.", "search": "Paths were searched with the potential PET-MAD (PET-MAD-S 1.6, learned from r²SCAN without spin), with D3(BJ) added. From 2 choices of reacting atoms it relaxed 80 poses with the bonds half made, tried to climb from 16 of them to saddles, and drove the bonds from 10 other starts, and found 10 paths, repeats included. One of the lowest paths was then tried in DFT. A lower path, or another reaction altogether, may exist. Any barrier between the gas and the path's start wasn't searched for in DFT. Beside those counts, a second search from 29 new starts, with another learned potential, offered DFT no further path. The lowest product was sought from poses of the whole gas, and then by 413 relaxations in another learned potential, with the fragments set down at random sites or as in like cases' products. DFT relaxed 4 of the forms that those searches gave. The times that are listed leave out those searches' runs on the potentials.", "zero_point_terms": "They are harmonic, from the vibrations of 4 atoms at and around the reacting bonds, with all the others held."}, "known_errors": ["This sort of step hasn't been checked against measurements. Where 17 saddles from the same search were set against experiments, mostly for small molecules on silicon and metals, r²SCAN+rVV10's energy from the gas was off by 0.38 eV on average (70% of their mean size), and too low in 16. In a related check of 14 measured bonds of H, O, Cl and I atoms to metals, r²SCAN+rVV10 overbound by a mean 12% (28% in the four with a halogen), where RPBE erred by 5%.", "In a random 44 steps with a whole barrier, a harder search from another seed moved that by a mean 0.04 eV (3%), and lowered no highest saddle by over 0.05 eV, but in two it found only a barrier 0.3 or 0.5 eV (5 or 48%) higher. Of eight with a partial or stray path, it lowered one by 1.05 eV (75% of those barriers' mean). Of 11 with no barrier, it gave a saddle in one. ", "Energies are electronic ones, extrapolated to no smearing, with no zero-point, thermal or entropy terms and no spin–orbit coupling. They hold for this slab and coverage, and the slab's size wasn't varied for this case."], "reacting_bonds": {"mechanism_searched": "One H–Cl bond parts. The halves were drawn towards open atoms of the surface, but are free to end anywhere, or to part further.", "site_and_mechanism": "with Cl drawn to W and H to W", "bonds_to_break": ["Cl65–H66"], "pairs_that_the_search_drew_together": ["W49–Cl65", "W50–H66"]}, "outcome": "No barrier was found along this path. DFT followed it downhill to the reacted state. It starts 0.19 eV below the reactants apart, with the gas's nearest atom 3.3 Å from one of the surface's.", "values": [{"quantity": "barrier from the path's start to its end", "definition": "No saddle was found, in r²SCAN+rVV10. The other methods didn't test that.", "eV": {"r²SCAN+rVV10": 0.0}}, {"quantity": "reaction energy", "definition": "The energy of the path's end less that of the reactants apart. It's negative where the step releases energy. The product is the minimum in which this path ends, and may not be the lowest.", "eV": {"r²SCAN+rVV10": -3.03, "rev-vdW-DF2": -2.68, "RPBE": -2.05}, "agreement": "The slab's 2 methods with dispersion agree on the sign, and span 0.35 eV, or 12% of r²SCAN+rVV10's value. RPBE, without dispersion, has the same sign as r²SCAN+rVV10.", "zero_point_term_to_add_eV": {"r²SCAN+rVV10": 0.03}}], "notes": ["A separate search over sites and conformers found no product of this equation alone that lies more than 0.05 eV below this path's."], "states": {"about": "All of these are r²SCAN+rVV10's, unless a key names another method. An atom's number is its place in the cell, and a bonded neighbour is any atom within about 1.3 times the sum of the covalent radii, which at a saddle can be a mere contact. Energies count from the surface before the step, with any arriving gas far away. Stiff vibrations are the harmonic ones above 1300 cm⁻¹, of the atoms around the reacting bonds alone. Where a molecule has no bound empty level, its LUMO is a state of its box. A d band's centre is taken from 10 eV below the Fermi level to 5 eV above. The dipole is the whole cell's, and is positive where its positive end is on top.", "in_order": [{"state": "the surface before the step", "is": "a minimum", "bonded_neighbours_Å": {"W49": "10 W at 2.68 to 3.16", "W50": "10 W at 2.68 to 3.16"}, "bader_charges_e": {"W49": -0.06, "W50": -0.06}, "work_function_eV": 4.99, "d_band_centres_from_the_fermi_level_eV": {"W49": -0.2, "W50": -0.2}, "dipole_e_Å": 0.06}, {"state": "the arriving gas", "is": "a molecule of HCl", "lengths_Å": {"Cl65–H66": 1.28}, "stiff_vibrations_per_cm": [2972], "bonded_neighbours_Å": {"Cl65": "H66 1.28", "H66": "Cl65 1.28"}, "bader_charges_e": {"Cl65": -0.29, "H66": 0.29}, "homo_lumo_gap_eV": {"r²SCAN+rVV10": 7.77}}, {"state": "the path's start", "is": "no minimum, but the point from which DFT's free relaxation began, as the potential's search placed it", "energy_eV": -0.19, "lengths_Å": {"Cl65–H66": 1.29, "W49–Cl65": 4.44, "W50–H66": 3.28}}, {"state": "the path's end", "is": "a minimum", "energy_eV": -3.03, "lengths_Å": {"Cl65–H66": 2.92, "W49–Cl65": 2.49, "W50–H66": 1.9}, "stiff_vibrations_per_cm": [1363], "bonded_neighbours_Å": {"W49": "H66 2.05, Cl65 2.49, 10 W at 2.69 to 3.20", "W50": "H66 1.90, 10 W at 2.68 to 3.17", "Cl65": "W49 2.49, W52 2.57, W53 2.59", "H66": "W50 1.90, W54 2.05, W49 2.05"}, "bader_charges_e": {"W49": 0.28, "W50": 0.15, "Cl65": -0.63, "H66": -0.49, "sum over the atoms from the gas": -1.11}, "work_function_eV": 4.83, "dipole_e_Å": 0.15, "other_bonds_since_the_reactants": "W49–H66, W52–Cl65, W53–Cl65 and W54–H66 formed"}]}, "structures": {"about": "Positions in Å of the reacting groups and the atoms that hold them, with the vacuum along +z. The minima and saddles are r²SCAN+rVV10's. The slab is periodic in its plane, so two bonded atoms may be printed a cell apart.", "the path's start": "W49 3.65 5.17 12.65; W50 2.74 7.75 12.64; W52 4.56 2.58 12.64; W53 6.39 5.17 12.64; W54 5.47 7.74 12.65; Cl65 3.56 6.53 16.87; H66 3.75 6.82 15.62", "the path's end": "W49 3.60 5.18 12.69; W50 2.73 7.75 12.65; W52 4.58 2.56 12.67; W53 6.44 5.14 12.67; W54 5.50 7.76 12.65; Cl65 4.94 4.24 14.58; H66 4.01 6.88 13.75"}, "run_times": ["search for the step's paths with the learned potential PET-MAD and D3(BJ) (66 atoms): 379 s on 16 vCPUs (AMD EPYC).", "starts for a second search with the learned potential PET-MAD and D3(BJ) (66 atoms): 215 s on 8 vCPUs (AMD EPYC).", "searches for saddles and their ends with a learned potential, and not DFT (66 atoms): 15 s on one shared H100.", "r²SCAN+rVV10 relaxation, with the learned potential PET-MAD choosing the steps, 6 runs (64 to 66 atoms): 129 to 467 s each on 16 vCPUs (AMD EPYC, AMD EPYC 9755, Intel Xeon 6975P-C).", "r²SCAN+rVV10 single point, with a search for lower electronic states, 8 runs (64 to 66 atoms): 408 to 1,421 s each on 16 vCPUs (AMD EPYC, AMD EPYC 9755, Intel Xeon, Intel Xeon 6975P-C, Intel Xeon Platinum 8488C).", "r²SCAN+rVV10 relaxation of a molecule in the DFT code, with the learned potential PET-MAD choosing the steps (2 atoms): 11 s on 8 vCPUs (AMD EPYC).", "r²SCAN+rVV10 single point of a molecule in the DFT code, with a search for lower electronic states (2 atoms): 14 s on 8 vCPUs (AMD EPYC).", "r²SCAN+rVV10 search for saddles and their ends in the DFT code, with the learned potential PET-MAD choosing the steps (66 atoms): 1,298 s on 16 vCPUs (Intel Xeon).", "rev-vdW-DF2 single point of a molecule in the DFT code, with a search for lower electronic states (2 atoms): 8 s on 8 vCPUs (AMD EPYC).", "RPBE single point of a molecule in the DFT code, with a search for lower electronic states (2 atoms): 5 s on 8 vCPUs (AMD EPYC).", "rev-vdW-DF2 single point, with a search for lower electronic states, 2 runs (64 to 66 atoms): 342 to 559 s each on 16 vCPUs (Intel Xeon).", "RPBE single point, with a search for lower electronic states, 2 runs (64 to 66 atoms): 303 to 374 s each on 16 vCPUs (AMD EPYC, Intel Xeon).", "r²SCAN+rVV10 force constants by finite differences in the DFT code, 2 runs (64 to 66 atoms): 435 to 909 s each on 16 vCPUs (Intel Xeon).", "r²SCAN+rVV10 force constants by finite differences in the DFT code (2 atoms): 21 s on 8 vCPUs (AMD EPYC)."]}